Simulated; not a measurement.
{"material": "amorphous B₀.₈Ta₀.₂O₁.₇ on GaN", "family": "amorphous insulators on GaN and silicon carbide", "design": {"channel": "GaN", "host": "B", "guest": "Ta", "share": 0.2, "nitrogen": 0}, "what": "one cell of amorphous B₀.₈Ta₀.₂O₁.₇", "formula": "Ta9B35O75", "method": "Quenched from the melt with the learned potential PET-MAD, which also gave the vibrations, and relaxed with its cell in r²SCAN (our DFT code). The gap with vibrations is from one snapshot, so its difference from the gap at rest is noisy. A gap is at Γ. It passes over one filled level for every 20 anions, and up to as many empty ones that are spread over fewer than ten atoms. The optical permittivity is from r²SCAN in VASP.", "check_against_measurements": {"summary": "Barriers for holes were compared with 18 photoemission values from three groups, mostly of simple oxides on GaN. A change of insulator within one group's values was 0.63 eV off, against 1.03 eV for predicting no change, but among the metal oxides alone it was hardly better than predicting no change. Barriers for electrons failed the same check (1.6 eV off, no better than no change), and oxynitrides, the interface's own dipole and the other properties are unchecked.", "properties": {"barrier for holes": {"bar": "missed, with an error in a change of 0.63 eV, where 0.5 was allowed and predicting no change gives 1.03", "least_change_taken_as_resolved": "0.65 eV"}}, "failed": {"barrier for electrons": "an error in a change of 1.63 eV, against a bar of 0.50 and 1.60 for predicting no change"}}, "known_limit": "Against 12 measured cases on GaN and SiC, ten of this method's conduction edges were within about 0.8 eV, as often high as low. MgO's was about 3 eV too low, and that of an oxide of Al and Ti 1.5 eV too high. So a change in the barrier for electrons between insulators was no better than predicting none.", "caveats": ["By our own rule, a cell is partly crystallised if its cations' strongest Bragg peak is over half a perfect crystal's. Glassy ones have 0.15 to 0.4 of it, and some lie between.", "The hybrid's gaps of these glasses can miss those of real films by about 2 eV either way. Silica's is 9.9 eV against a measured 8.9 (Afanas'ev and Stesmans, 2000), and MgO's barriers on GaN are 2.3 eV for holes and 0.1 for electrons, against a measured 1.2 and 2.8 (Supardan and colleagues, 2019)."], "quench_ps": 13.8, "partly_crystallised": false, "density_g_cm3": 3.264, "optical_permittivity_zz": 2.59, "gap_ev": {"r2scan": 4.473, "hse06": 5.632, "dielectric_dependent_pbe0": 7.727, "dielectric_dependent_pbe0_with_vibrations": 7.457}, "cations": {"B": {"anions_around": 3.086, "median_bond_angstrom": 1.373}, "Ta": {"anions_around": 5.444, "median_bond_angstrom": 1.92}}, "largest_force_left_ev_angstrom": 0.063, "structure_from_learned_potential": {"lattice_angstrom": [[11.826, 0.0, 0.0], [0.0, 11.826, 0.0], [0.0, 0.0, 11.826]], "sites_fractional": [["O", 0.791, 0.8711, 0.9239], ["O", 0.3262, 0.8667, 0.5171], ["O", 0.3514, 0.7386, 0.9116], ["O", 0.5913, 0.7073, 0.8341], ["B", 0.577, 0.1028, 0.1751], ["O", 0.1525, 0.7032, 0.9106], ["B", 0.3155, 0.2657, 0.7457], ["O", 0.1184, 0.4465, 0.2696], ["B", 0.6553, 0.2858, 0.1453], ["O", 0.545, 0.3854, 0.5879], ["O", 0.1118, 0.8171, 0.3923], ["O", 0.3053, 0.0985, 0.9706], ["B", 0.2717, 0.2025, 0.9313], ["O", 0.2896, 0.874, 0.7153], ["B", 0.6985, 0.8836, 0.0034], ["O", 0.9553, 0.4031, 0.4223], ["B", 0.4879, 0.359, 0.845], ["B", 0.3946, 0.9088, 0.7464], ["B", 0.5934, 0.2793, 0.5953], ["B", 0.3262, 0.549, 0.4391], ["Ta", 0.8116, 0.747, 0.4701], ["O", 0.031, 0.5641, 0.5628], ["Ta", 0.0737, 0.5093, 0.4134], ["B", 0.3015, 0.9089, 0.4091], ["O", 0.4257, 0.5137, 0.4866], ["B", 0.2292, 0.9993, 0.021], ["Ta", 0.3166, 0.1633, 0.138], ["O", 0.4358, 0.4382, 0.9149], ["B", 0.1845, 0.2494, 0.5869], ["O", 0.3176, 0.6431, 0.37], ["O", 0.2273, 0.4934, 0.4633], ["B", 0.8549, 0.9586, 0.8968], ["O", 0.6289, 0.7875, 0.0152], ["O", 0.7569, 0.8998, 0.121], ["O", 0.5379, 0.9668, 0.4431], ["O", 0.2886, 0.2741, 0.6353], ["B", 0.3818, 0.7404, 0.3689], ["B", 0.8748, 0.1791, 0.8883], ["O", 0.5248, 0.7106, 0.6461], ["O", 0.6902, 0.8214, 0.5337], ["O", 0.8596, 0.3279, 0.5828], ["O", 0.7501, 0.6322, 0.3739], ["B", 0.7792, 0.8688, 0.2196], ["B", 0.2418, 0.9032, 0.6086], ["O", 0.0196, 0.6449, 0.348], ["O", 0.9185, 0.2246, 0.9798], ["O", 0.9636, 0.9637, 0.8664], ["O", 0.9181, 0.4992, 0.7121], ["O", 0.2549, 0.0153, 0.3983], ["O", 0.1612, 0.558, 0.0801], ["O", 0.5813, 0.5221, 0.2316], ["B", 0.0658, 0.8297, 0.5009], ["Ta", 0.1893, 0.409, 0.1343], ["O", 0.4848, 0.7423, 0.4195], ["O", 0.0724, 0.3383, 0.059], ["O", 0.0896, 0.2968, 0.635], ["O", 0.4696, 0.124, 0.1382], ["O", 0.8092, 0.84, 0.3175], ["O", 0.425, 0.2916, 0.7765], ["O", 0.7571, 0.4077, 0.4272], ["Ta", 0.5252, 0.8384, 0.5442], ["B", 0.9746, 0.3384, 0.9817], ["O", 0.1834, 0.1846, 0.4915], ["O", 0.8368, 0.5325, 0.1829], ["Ta", 0.5028, 0.4863, 0.0964], ["O", 0.5783, 0.2039, 0.5092], ["B", 0.6821, 0.0718, 0.9213], ["O", 0.6367, 0.9877, 0.9796], ["O", 0.5712, 0.3421, 0.0842], ["O", 0.2615, 0.2782, 0.2264], ["O", 0.719, 0.3445, 0.2173], ["O", 0.129, 0.0076, 0.9583], ["O", 0.1308, 0.8507, 0.5902], ["O", 0.8735, 0.2171, 0.7808], ["O", 0.4167, 0.9177, 0.8599], ["O", 0.9389, 0.6165, 0.0391], ["B", 0.0815, 0.7404, 0.3127], ["B", 0.6322, 0.2465, 0.7979], ["B", 0.4703, 0.4088, 0.501], ["B", 0.8557, 0.3761, 0.4807], ["O", 0.0109, 0.3636, 0.8663], ["O", 0.1069, 0.7493, 0.2023], ["B", 0.2604, 0.6699, 0.8959], ["B", 0.3919, 0.5293, 0.8503], ["O", 0.456, 0.5712, 0.7669], ["B", 0.5338, 0.0386, 0.3566], ["O", 0.3565, 0.471, 0.1371], ["B", 0.4952, 0.2229, 0.4312], ["O", 0.5936, 0.0229, 0.2583], ["O", 0.229, 0.0256, 0.5984], ["O", 0.6497, 0.2361, 0.6866], ["B", 0.5888, 0.7047, 0.9497], ["Ta", 0.0746, 0.6953, 0.0527], ["O", 0.2412, 0.2262, 0.8238], ["B", 0.3492, 0.8549, 0.9298], ["O", 0.664, 0.1701, 0.1405], ["O", 0.2863, 0.8947, 0.0153], ["Ta", 0.9609, 0.3428, 0.7177], ["O", 0.0227, 0.8449, 0.0167], ["O", 0.4444, 0.3263, 0.4227], ["O", 0.8913, 0.4184, 0.0262], ["O", 0.8047, 0.0716, 0.9049], ["B", 0.8907, 0.5169, 0.0792], ["O", 0.4671, 0.1373, 0.3605], ["O", 0.2203, 0.0408, 0.1397], ["O", 0.6287, 0.158, 0.8717], ["B", 0.9316, 0.5698, 0.622], ["O", 0.4801, 0.9299, 0.6698], ["B", 0.5249, 0.6639, 0.7496], ["B", 0.0428, 0.9354, 0.9486], ["O", 0.3379, 0.8402, 0.3229], ["O", 0.284, 0.5584, 0.8717], ["O", 0.5437, 0.6111, 0.0072], ["Ta", 0.7302, 0.4926, 0.2914], ["O", 0.8451, 0.6367, 0.5834], ["O", 0.6008, 0.3492, 0.8455], ["O", 0.9485, 0.8221, 0.5065], ["O", 0.2846, 0.2811, 0.0169], ["B", 0.2237, 0.0741, 0.4958]]}, "structure_after_r2scan": {"lattice_angstrom": [[11.815, 0.128, -0.072], [0.128, 11.754, -0.011], [-0.072, -0.011, 11.748]], "sites_fractional": [["O", 0.8229, 0.8761, 0.941], ["O", 0.3036, 0.8667, 0.5186], ["O", 0.3713, 0.7431, 0.9038], ["O", 0.6003, 0.7189, 0.8353], ["B", 0.5954, 0.1196, 0.1727], ["O", 0.1776, 0.6924, 0.9185], ["B", 0.3203, 0.2561, 0.7523], ["O", 0.1106, 0.4471, 0.2696], ["B", 0.6948, 0.2854, 0.1405], ["O", 0.5249, 0.3676, 0.5745], ["O", 0.0887, 0.8294, 0.3987], ["O", 0.3328, 0.1003, 0.9887], ["B", 0.2873, 0.2003, 0.9453], ["O", 0.2756, 0.8846, 0.7186], ["B", 0.7192, 0.8799, 0.0067], ["O", 0.9126, 0.4162, 0.3912], ["B", 0.5093, 0.3368, 0.836], ["B", 0.3813, 0.9226, 0.7403], ["B", 0.5776, 0.2628, 0.5651], ["B", 0.2968, 0.5451, 0.4507], ["Ta", 0.7932, 0.7506, 0.4796], ["O", 0.9912, 0.5394, 0.5606], ["Ta", 0.0514, 0.504, 0.4086], ["B", 0.2767, 0.9077, 0.409], ["O", 0.3981, 0.5071, 0.4956], ["B", 0.2598, 0.0015, 0.0371], ["Ta", 0.3389, 0.1696, 0.1589], ["O", 0.4726, 0.4244, 0.908], ["B", 0.1801, 0.2513, 0.5927], ["O", 0.2868, 0.6398, 0.3813], ["O", 0.1994, 0.4907, 0.4771], ["B", 0.8747, 0.9716, 0.9173], ["O", 0.6645, 0.7744, 0.0189], ["O", 0.7589, 0.9129, 0.1284], ["O", 0.502, 0.9654, 0.4224], ["O", 0.2853, 0.2667, 0.6429], ["B", 0.3535, 0.7347, 0.3748], ["B", 0.8711, 0.187, 0.8942], ["O", 0.5077, 0.7294, 0.6552], ["O", 0.6642, 0.8286, 0.5279], ["O", 0.8646, 0.3246, 0.5692], ["O", 0.758, 0.6288, 0.3817], ["B", 0.7739, 0.8772, 0.2279], ["B", 0.2208, 0.9073, 0.6121], ["O", 0.0151, 0.6499, 0.3591], ["O", 0.9215, 0.2331, 0.9829], ["O", 0.9825, 0.9927, 0.8928], ["O", 0.8858, 0.494, 0.7206], ["O", 0.2332, 0.0165, 0.3976], ["O", 0.1883, 0.5644, 0.0976], ["O", 0.603, 0.5139, 0.2268], ["B", 0.0453, 0.8344, 0.5094], ["Ta", 0.1982, 0.4084, 0.1367], ["O", 0.4585, 0.736, 0.4232], ["O", 0.079, 0.3514, 0.055], ["O", 0.0865, 0.2995, 0.6411], ["O", 0.4972, 0.1623, 0.1285], ["O", 0.7959, 0.8453, 0.3275], ["O", 0.4322, 0.2777, 0.7756], ["O", 0.7262, 0.399, 0.4333], ["Ta", 0.4992, 0.8447, 0.5395], ["B", 0.9768, 0.3476, 0.9799], ["O", 0.1768, 0.1931, 0.491], ["O", 0.8479, 0.5471, 0.1815], ["Ta", 0.5256, 0.478, 0.0879], ["O", 0.5543, 0.1956, 0.4714], ["B", 0.6859, 0.0553, 0.9018], ["O", 0.6456, 0.9726, 0.965], ["O", 0.6167, 0.3447, 0.072], ["O", 0.26, 0.283, 0.2367], ["O", 0.7592, 0.343, 0.2135], ["O", 0.1547, 0.0189, 0.9809], ["O", 0.1128, 0.8504, 0.5992], ["O", 0.8612, 0.224, 0.7847], ["O", 0.416, 0.9281, 0.8514], ["O", 0.9599, 0.6203, 0.0379], ["B", 0.0719, 0.7458, 0.3211], ["B", 0.6381, 0.2135, 0.7608], ["B", 0.4437, 0.4007, 0.4959], ["B", 0.8335, 0.3732, 0.4714], ["O", 0.0095, 0.3655, 0.8622], ["O", 0.1025, 0.7495, 0.2119], ["B", 0.2873, 0.666, 0.9021], ["B", 0.4254, 0.5224, 0.8528], ["O", 0.4837, 0.5684, 0.7685], ["B", 0.5113, 0.0394, 0.3392], ["O", 0.3826, 0.4536, 0.1342], ["B", 0.4615, 0.222, 0.4061], ["O", 0.5919, 0.0369, 0.257], ["O", 0.2022, 0.0289, 0.5975], ["O", 0.6439, 0.2124, 0.6462], ["B", 0.6081, 0.7031, 0.9507], ["Ta", 0.0936, 0.697, 0.0575], ["O", 0.2528, 0.2188, 0.8366], ["B", 0.364, 0.8588, 0.9269], ["O", 0.6952, 0.1675, 0.1447], ["O", 0.3128, 0.8937, 0.0227], ["Ta", 0.9508, 0.3435, 0.7162], ["O", 0.0525, 0.8491, 0.0159], ["O", 0.4093, 0.3251, 0.4118], ["O", 0.8945, 0.4294, 0.0229], ["O", 0.8076, 0.0778, 0.9147], ["B", 0.9012, 0.5274, 0.0797], ["O", 0.4294, 0.1364, 0.3307], ["O", 0.2585, 0.0375, 0.1586], ["O", 0.6325, 0.114, 0.8197], ["B", 0.8994, 0.5623, 0.628], ["O", 0.4567, 0.9505, 0.6561], ["B", 0.5298, 0.6743, 0.754], ["B", 0.068, 0.9499, 0.964], ["O", 0.3089, 0.8337, 0.3246], ["O", 0.3208, 0.5537, 0.8867], ["O", 0.5564, 0.6108, 0.0036], ["Ta", 0.7489, 0.4877, 0.293], ["O", 0.8216, 0.6458, 0.6009], ["O", 0.62, 0.3126, 0.8232], ["O", 0.9294, 0.8242, 0.5178], ["O", 0.2904, 0.2818, 0.0296], ["B", 0.2045, 0.0781, 0.4945]]}, "run_times": ["r²SCAN and HSE06 on the channel's crystal in our DFT code (4 atoms): 11 s on 16 vCPUs (Intel Xeon).", "melt, quench and vibrations of the glass with PET-MAD, 6 runs (119 atoms): 3,123 to 4,122 s each on 4 vCPUs (AMD EPYC).", "r²SCAN relaxation of the glass in our DFT code, 6 runs (119 atoms): 272 to 992 s each on 16 vCPUs (AMD EPYC, Intel Xeon).", "levels of the glass in our DFT code, once with HSE06 and twice with dielectric-dependent PBE0, 6 runs (119 atoms): 239 to 774 s each on 16 vCPUs (AMD EPYC, Intel Xeon).", "melt and quench of the insulator on the channel with PET-MAD, 10 runs (301 atoms): 1,010 to 2,274 s each on 16 vCPUs (AMD EPYC, Intel Xeon).", "r²SCAN relaxation of the stack in our DFT code, 10 runs (391 atoms): 358 to 926 s each on 16 vCPUs (AMD EPYC, Intel Xeon)."]}